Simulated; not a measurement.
{"formula": "BaRhSn2Ge", "space_group": "I4mm", "property": "plasma frequency and Fermi velocity", "method": {"name": "r²SCAN", "program": "The DFT code and BoltzTraP2 26.3.1", "known_error": "In our tests on 28 metals, its plasma frequencies missed the measured ones by 13% in the median and were mostly too high, most of all in the magnets Fe and FeSn, at 1.7 and 2.6 times the measured."}, "notes": ["BoltzTraP2 interpolated the bands from 153 irreducible k-points. The sums over the Fermi surface are at 300 K, without spin–orbit coupling. The plasma frequency is Drude's, unscreened. All electrons are taken to have one mean free path λ, which isn't calculated. Correlations that make electrons heavier are left out."], "values": {"plasma_frequency_eV": 3.64, "rms_fermi_velocity_1e5_m_per_s": 5.22, "resistivity_times_mean_free_path_1e-16_ohm_m2": 21.6, "lowest_plasma_frequency_eV": 3.35, "highest_plasma_frequency_eV": 4.16, "resistivity_times_mean_free_path_along_best_axis_1e-16_ohm_m2": 16.6, "resistivity_times_mean_free_path_along_worst_axis_1e-16_ohm_m2": 25.3}, "structure": {"cell": {"a": 4.757, "c": 10.943}, "sites": [["Ba", "2a", 0, 0, 0], ["Rh", "2a", 0, 0, 0.3519], ["Sn", "4b", 0, 0.5, 0.2444], ["Ge", "2a", 0, 0, 0.5725]], "relaxed_in": "r²SCAN", "starting_structure": "a calculated one from the Open Quantum Materials Database"}, "ground_state": {"method": "r²SCAN", "program": "dft", "energy_above_hull_meV_per_atom": 10, "magnetic_order": "none"}, "notes_on_the_results": {"notes": ["The plasma frequency is 3.35 eV in the ab plane and 4.16 along c, with a root mean square of 3.64. On their own k-mesh, these sums have 0.46 states per eV and atom at the Fermi level.", "The resistivity times λ is 25.3 × 10⁻¹⁶ Ω m² in the ab plane and 16.6 along c, with a harmonic mean of 21.6."]}, "run_times": {"this_property": ["r²SCAN single point with band energies, 3 runs (5 atoms, 400 k-points): from 18 s (bands at 66 k-points) to 38 s (bands at 320 k-points) on 4 vCPUs (AMD EPYC), summing to 81 s.", "BoltzTraP2, band interpolation and Boltzmann transport, 2 runs (5 atoms, 4 bands): 4 s (66 irreducible k-points) and 5 s (153 irreducible k-points) on 4 vCPUs (AMD EPYC).", "Together these used 6.0 vCPU-minutes."]}}